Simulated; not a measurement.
{"title": "HCOOH breaking the Si–O back bond of (*O)₂SiF₂, on amorphous SiO₂ with 4.1 OH per nm² (after 1 HF), at site 1", "sort": "cleavage of a back bond", "process": "chemical etching, by neutral molecules or atoms in a vacuum, with no ions, light or solvent", "equation": "(*O)₂SiF₂ + HCOOH(g) → (*O)SiF₂(OCHO) + *OH", "notation": "A star marks an atom that is bound to the rest of the solid, a dot a dangling bond, and (g) one molecule or atom in the gas.", "surface": "amorphous SiO₂ with 4.1 OH per nm². On the reacting Si atom, F took the place of OH. The surface had already been through (*O)₃SiF + HF(g) → (*O)₂SiF₂ + *OH. Each earlier step gave the lowest such product that a search found, whatever its barrier. The values are those of this slab's site 1 alone, and a glass's other sites can differ widely, even with the same formula.", "molecules": ["HCOOH, formic acid"], "series": [{"series": "A molecule breaks one of a surface atom's bonds (the proton's relay: none; the surface: amorphous SiO₂ with 4.1 OH per nm²; the site: 1; the bond: to *O (a back bond); the atom's end groups: F₂; the atom's bonds to the solid: 2; the earlier steps: 1 × HF)", "what_changes": "the etchant", "here": "HCOOH"}, {"series": "A molecule breaks one of a surface atom's bonds (the etchant: HCOOH; the proton's relay: none; the atom's end groups: F₂; the atom's bonds to the solid: 2; the earlier steps: 1 × HF; the kind of bond: one to the solid)", "what_changes": "the surface and its site", "here": "amorphous SiO₂ with 4.1 OH per nm²; site 1; (*O)₂SiF₂; bond to *O (a back bond)"}, {"series": "A molecule breaks one of a surface atom's bonds (the etchant: HCOOH; the proton's relay: none; the surface: amorphous SiO₂ with 4.1 OH per nm²; the site: 1; the atom's end groups at first: F; the kind of bond: one to the solid; the earlier steps' gas: HF)", "what_changes": "the number of earlier steps on that atom", "here": "1, (*O)₂SiF₂, bond to *O (a back bond)"}], "method": {"slab": "The slab was cut from a glass that the learned potential PET-MAD-S 1.6 quenched from the melt, and that r²SCAN+rVV10 relaxed to zero stress. Its lower part is held, and the cut bonds there are capped with H or OH. That potential chose which silanols to condense, and annealed the top, and r²SCAN+rVV10 then chose among several forms. For this record DFT relaxed all but the 34 held atoms of the slab's 102 (Si₂₉H₁₂O₅₉F₂), in a periodic cell of 12.05 by 12.04 Å at 91° (1.45 nm²) that is 25 Å high. The cell's sides and the held atoms' places were set beforehand, with our DFT code, another plane-wave PAW code.", "dft": "Plane-wave PAW DFT in VASP 6.6.1, with a cutoff of 500 eV, the Γ point alone, Gaussian smearing of 0.01 eV and a dipole correction. Each gas is one molecule in a box, at the same cutoff. The PAW datasets are VASP's C_GW_new, F_GW_new, H_GW, O_GW_new and Si, whose projectors are applied in real space on slabs. Structures were converged on r²SCAN+rVV10's own forces, to 0.03 eV/Å unless a doubt says otherwise, by our optimiser, in which a learned potential only chooses the next point. Each energy is then a single point from a fresh start, with its total moment held at a whole number. Where a closed shell on a slab had orbitals that polarise easily, or a narrow gap, a start with opposed moments was tried too, and a triplet if that won, if the gap was narrow or, in r²SCAN+rVV10, if one atom had filled and empty levels close together. A molecule with a small gap was tried at other total moments. Other methods began from r²SCAN+rVV10's moments, and on a slab kept an open shell's total. The lowest state is given, and that search can miss a lower one. The values in HSE06-D3(BJ), rev-vdW-DF2 and RPBE are such single points on r²SCAN+rVV10's structures, and not those methods' own minima or saddles. RPBE has no dispersion term, so can put a state that dispersion binds, as it does a large adsorbed molecule, far too high. Short launches in RPBE start each run, seed its spins, and print the charges of r²SCAN+rVV10's orbitals, which they then hold still. Their energies and forces, of which VASP can warn, aren't used. HSE06's exact exchange is on VASP's coarser grid (PRECFOCK = Fast), which by an estimate puts about 1% of such cases off by 0.02 to 0.05 eV, or over 10% of a small value.", "search": "Paths were searched with the potential PET-MAD (PET-MAD-S 1.6, learned from r²SCAN without spin), with D3(BJ) added. From 2 choices of reacting atoms it relaxed 177 poses with the bonds half made, tried to climb from 26 of them to saddles, and drove the bonds from 16 other starts, and found 29 paths, repeats included. 4 of the lowest paths were then tried in DFT. The record gives one that runs downhill from the gas if there is one, and otherwise the lowest, preferring those without side reactions. Each saddle has a negative curvature in DFT, and was followed down on both sides. A lower path, or another reaction altogether, may exist. Any barrier between the gas and the path's start wasn't searched for in DFT. Beside those counts, a second search from 40 new starts, with another learned potential, offered DFT two further paths. The path that is given came from it. The lowest product was also sought by a second search, from new starts.", "clusters": "A value “on a cluster” is the slab's in HSE06-D3(BJ), plus the named method's less HSE06-D3(BJ)'s on CH6F2O4Si2, which is cut from each structure around the reacting atoms, with H on its 4 cut bonds. A gas is its own cluster. Those runs are PySCF's, all-electron and scalar-relativistic (X2C), with density fitting and no counterpoise correction. The functionals are in x2c-TZVPPall with added diffuse functions, and the VV10 and rVV10 terms are evaluated on densities that were converged without them. CCSD(T) is on restricted Hartree–Fock orbitals in x2c-TZVPPall, with a frozen core, and without the empty natural orbitals that MP2 and HSE06 hardly fill. MP2 adds those orbitals and the step to x2c-QZVPPall with diffuse functions, without extrapolating. Whatever the cluster leaves out, such as most of a molecule's binding by dispersion, stays the hybrid's. As a test of the cut, the change from r²SCAN+rVV10 to HSE06-D3(BJ) in the barrier differs by 0.00 eV between cluster and slab, or 0% of that value. In six steps of deposition, ωB97M-V's values on a cluster lay a mean 0.07 eV (6%) from its values on the whole slab in our DFT code, mostly binding more, and 0.19 eV (25%) for one adsorption.", "zero_point_terms": "They are harmonic, from the vibrations of 11 atoms at and around the reacting bonds, with all the others held. DFT's are from central differences of 0.03 Å, which soften the turning of an X–H, so that a free H₂'s or HF's reads up to about 200i cm⁻¹. "}, "known_errors": ["Where 17 saddles from the same search were set against experiments, mostly for small molecules on silicon and metals, r²SCAN+rVV10's energy from the gas was off by 0.38 eV on average (70% of their mean size), and too low in 16. Against seven measured activation energies of eliminations from silanes, halodisilanes and germanes in the gas, r²SCAN+rVV10 with zero-point terms was off by 0.18 eV on average (8%), and missed our mark on the changes between like reactions (0.28 eV off, or about 100% of their mean size). On those molecules ωB97M-V (7%) and CCSD(T) (5%) met our marks. The highest step of one atom's removal didn't predict the measured activation energies of eight whole etches of Si and SiO₂, and missed our mark. Three of those, all by halogens or their atoms, had a stage for which no path to a stable product was found, and the other five were off by 0.8 eV on average (about 80%). These checks, and any counts of repeated searches, are from calculations in our DFT code, another code. The quickest 26 of 28 steps that were searched afresh in both codes had the same sort of outcome, though in one a search found only a part of the path. Their r²SCAN+rVV10 barriers and other energies differed by a mean 0.018 eV (under 2%), and by at most 0.05 eV but for two reaction energies (0.13 and 0.28 eV), whose searches probably found different products. The other 2 weren't compared.", "In a random 44 steps with a whole barrier, a harder search from another seed moved that by a mean 0.04 eV (3%), and lowered no highest saddle by over 0.05 eV, but in two it found only a barrier 0.3 or 0.5 eV (5 or 48%) higher. Of eight with a partial or stray path, it lowered one by 1.05 eV (75% of those barriers' mean). Of 11 with no barrier, it gave a saddle in one. ", "Energies are electronic ones, extrapolated to no smearing, with no zero-point, thermal or entropy terms and no spin–orbit coupling. They hold for this slab and coverage, and the slab's size wasn't varied for this case.", "A surface that earlier steps prepared may not be in its lowest form. "], "doubts": ["This is one patch of 1.5 nm² of one glass, whose sites differ from each other and from other patches'. It has strained small rings, and hollows about 5 Å deep."], "reacting_bonds": {"mechanism_searched": "The reacting Si atom gains OCHO, and the O atom from which it parts gains H.", "site_and_mechanism": "directly", "bonds_to_form": ["Si74–O105", "O77–H106"], "bonds_to_break": ["O103–H106", "Si74–O77"]}, "outcome": "One saddle was found on the path.", "values": [{"quantity": "barrier", "definition": "The energy of the saddle less that of the path's start.", "eV": {"r²SCAN+rVV10": 0.86, "CCSD(T) on a cluster": 0.97, "HSE06-D3(BJ)": 0.94, "rev-vdW-DF2": 0.89, "RPBE": 1.04, "ωB97M-V on a cluster": 0.89}, "agreement": "The slab's 3 methods with dispersion span 0.08 eV, or 9% of r²SCAN+rVV10's value.", "zero_point_term_to_add_eV": {"r²SCAN+rVV10": -0.03}}, {"quantity": "saddle's energy from the gas", "definition": "The energy of the saddle less that of the reactants apart. It's negative where the saddle lies below the gas's level.", "eV": {"r²SCAN+rVV10": 0.16, "CCSD(T) on a cluster": 0.3, "HSE06-D3(BJ)": 0.26, "rev-vdW-DF2": 0.23, "RPBE": 0.83, "ωB97M-V on a cluster": 0.23}, "agreement": "The slab's 3 methods with dispersion agree on the sign, and span 0.10 eV, or 62% of r²SCAN+rVV10's value. RPBE, without dispersion, has the same sign as r²SCAN+rVV10.", "zero_point_term_to_add_eV": {"r²SCAN+rVV10": 0.02}}, {"quantity": "reverse barrier", "definition": "The energy of the saddle less that of the path's end.", "eV": {"r²SCAN+rVV10": 0.07, "CCSD(T) on a cluster": 0.14, "HSE06-D3(BJ)": 0.1, "rev-vdW-DF2": 0.09, "RPBE": 0.3, "ωB97M-V on a cluster": 0.1}, "agreement": "The slab's 3 methods with dispersion span 0.03 eV.", "zero_point_term_to_add_eV": {"r²SCAN+rVV10": 0.0}}, {"quantity": "adsorption energy", "definition": "The energy of the path's start less that of the reactants apart. It's negative where the gas binds, before it reacts. Only places near the reacting sites were searched.", "eV": {"r²SCAN+rVV10": -0.7, "CCSD(T) on a cluster": -0.67, "HSE06-D3(BJ)": -0.68, "rev-vdW-DF2": -0.66, "RPBE": -0.21, "ωB97M-V on a cluster": -0.67}, "agreement": "The slab's 3 methods with dispersion agree on the sign, and span 0.04 eV, or 6% of r²SCAN+rVV10's value. RPBE, without dispersion, has the same sign as r²SCAN+rVV10.", "zero_point_term_to_add_eV": {"r²SCAN+rVV10": 0.05}}, {"quantity": "reaction energy", "definition": "The energy of the path's end less that of the reactants apart. It's negative where the step releases energy. The product is the minimum in which this path ends, and may not be the lowest.", "eV": {"r²SCAN+rVV10": 0.08, "CCSD(T) on a cluster": 0.16, "HSE06-D3(BJ)": 0.16, "rev-vdW-DF2": 0.15, "RPBE": 0.53, "ωB97M-V on a cluster": 0.13}, "agreement": "The slab's 3 methods with dispersion agree on the sign, and span 0.08 eV. RPBE, without dispersion, has the same sign as r²SCAN+rVV10.", "zero_point_term_to_add_eV": {"r²SCAN+rVV10": 0.02}}, {"quantity": "reaction energy to the lowest product found", "definition": "The same equation's energy, to the lowest product of a separate search over sites and conformers, which a learned potential proposed and DFT relaxed. No path to that product was calculated. This case's series take this value. Its route or site: directly. In it Si74 is bonded to F100, F101, O78 and O105; O77 is bonded to H106 and Si69; O103 is bonded to C104; O105 is bonded to C104 and Si74; H106 is bonded to O77.", "eV": {"r²SCAN+rVV10": -0.34, "HSE06-D3(BJ)": -0.25, "rev-vdW-DF2": -0.28, "RPBE": 0.2}, "agreement": "The slab's 3 methods with dispersion agree on the sign, and span 0.09 eV, or 26% of r²SCAN+rVV10's value. RPBE, without dispersion, has the opposite sign to r²SCAN+rVV10."}], "rate_constants": {"about": "log₁₀ of rates in s⁻¹ over one saddle at one site, by harmonic transition-state theory. Each takes its method's energies, and r²SCAN+rVV10's quantum vibrations of the atoms that the zero-point terms cover, with those under 50 cm⁻¹ raised to that. The spread is that of the methods with dispersion. It isn't the whole error, since tunnelling, other paths, anharmonic motion and the other atoms' entropy are left out. None is given where a barrier is too low for the theory, or from a molecule that the method binds by under 3kT. They haven't been checked against measurements, and aren't rates of growth or etching.", "tables": [{"of": "From the gas over the saddle. It's for a free site and an ideal gas at 1 Torr, and holds while adsorbed molecules mostly desorb again. None is given where they would mostly fill the site.", "rates": [{"celsius": 25, "log10_per_second": {"r²SCAN+rVV10": -2.4, "CCSD(T) on a cluster": -4.8, "HSE06-D3(BJ)": -4.2, "rev-vdW-DF2": -3.7, "RPBE": -13.7, "ωB97M-V on a cluster": -3.6}, "spread_in_decades": 2.4}, {"celsius": 250, "log10_per_second": {"r²SCAN+rVV10": -1.0, "CCSD(T) on a cluster": -2.4, "HSE06-D3(BJ)": -2.0, "rev-vdW-DF2": -1.8, "RPBE": -7.5, "ωB97M-V on a cluster": -1.7}, "spread_in_decades": 1.4}, {"celsius": 600, "log10_per_second": {"r²SCAN+rVV10": -0.1, "CCSD(T) on a cluster": -0.9, "HSE06-D3(BJ)": -0.7, "rev-vdW-DF2": -0.6, "RPBE": -4.0, "ωB97M-V on a cluster": -0.5}, "spread_in_decades": 0.8}]}, {"of": "From the path's start over the saddle. The molecule can desorb instead, so this doesn't rank gases by how readily they react.", "rates": [{"celsius": 25, "log10_per_second": {"r²SCAN+rVV10": -1.9, "CCSD(T) on a cluster": -3.7, "HSE06-D3(BJ)": -3.3, "rev-vdW-DF2": -2.5, "RPBE": -4.9, "ωB97M-V on a cluster": -2.5}, "spread_in_decades": 1.8}, {"celsius": 250, "log10_per_second": {"r²SCAN+rVV10": 4.1, "CCSD(T) on a cluster": 3.1, "HSE06-D3(BJ)": 3.3, "rev-vdW-DF2": 3.8, "RPBE": 2.4, "ωB97M-V on a cluster": 3.8}, "spread_in_decades": 1.0}, {"celsius": 600, "log10_per_second": {"r²SCAN+rVV10": 7.3, "CCSD(T) on a cluster": 6.7, "HSE06-D3(BJ)": 6.8, "rev-vdW-DF2": 7.1, "RPBE": null, "ωB97M-V on a cluster": 7.1}, "spread_in_decades": 0.6}]}, {"of": "Backwards from the path's end over the saddle.", "rates": [{"celsius": 25, "log10_per_second": {"r²SCAN+rVV10": 11.0, "CCSD(T) on a cluster": 10.0, "HSE06-D3(BJ)": 10.5, "rev-vdW-DF2": 10.8, "RPBE": 7.2, "ωB97M-V on a cluster": 10.6}, "spread_in_decades": 1.0}, {"celsius": 250, "log10_per_second": {"r²SCAN+rVV10": 11.5, "CCSD(T) on a cluster": 10.9, "HSE06-D3(BJ)": 11.2, "rev-vdW-DF2": 11.4, "RPBE": 9.3, "ωB97M-V on a cluster": 11.3}, "spread_in_decades": 0.6}, {"celsius": 600, "log10_per_second": {"r²SCAN+rVV10": 11.7, "CCSD(T) on a cluster": 11.4, "HSE06-D3(BJ)": 11.6, "rev-vdW-DF2": 11.7, "RPBE": 10.4, "ωB97M-V on a cluster": 11.6}, "spread_in_decades": 0.3}]}]}, "states": {"about": "All of these are r²SCAN+rVV10's, unless a key names another method. An atom's number is its place in the cell, and a bonded neighbour is any atom within about 1.3 times the sum of the covalent radii, which at a saddle can be a mere contact. Energies count from the surface before the step, with any arriving gas far away. An imaginary wavenumber is from DFT's curvature along a direction that the optimiser's model gave, so its size is roughly a lower limit. Stiff vibrations are the harmonic ones above 1300 cm⁻¹, of the atoms around the reacting bonds alone. A slab's gap and edges are those of the whole thin slab at its k-points, surface states and underside included, so they aren't the material's own. Where a molecule has no bound empty level, its LUMO is a state of its box. The dipole is the whole cell's, and is positive where its positive end is on top. Bader's charges are from VASP's smooth valence density, in basins that critic2 found, and in tests lay up to 0.23 e from those of our DFT code (about 6% of Si's, and 10% of H's). ", "in_order": [{"state": "the surface before the step", "is": "a minimum", "lengths_Å": {"Si74–O77": 1.61}, "bonded_neighbours_Å": {"Si74": "F100 1.57, F101 1.58, O78 1.60, O77 1.61", "O77": "Si74 1.61, Si69 1.62"}, "bader_charges_e": {"Si74": 3.27, "O77": -1.62}, "gap_eV": {"r²SCAN+rVV10": 6.33, "HSE06-D3(BJ)": 7.42}, "band_edges_from_the_vacuum_eV": {"r²SCAN+rVV10": {"highest_filled": -8.03, "lowest_empty": -1.7}, "HSE06-D3(BJ)": {"highest_filled": -8.96, "lowest_empty": -1.54}}, "dipole_e_Å": -0.29, "angles_deg": {"Si74–O77–Si69": 133}}, {"state": "the arriving gas", "is": "a molecule of CH₂O₂", "lengths_Å": {"O103–H106": 0.97}, "stiff_vibrations_per_cm": [1392, 1813, 3029, 3675], "bonded_neighbours_Å": {"O103": "H106 0.97, C104 1.34", "O105": "C104 1.20", "H106": "O103 0.97"}, "bader_charges_e": {"O103": -1.19, "O105": -1.2, "H106": 0.64}, "homo_lumo_gap_eV": {"r²SCAN+rVV10": 6.05, "HSE06-D3(BJ)": 7.46}}, {"state": "the path's start", "is": "a minimum", "energy_eV": -0.7, "lengths_Å": {"Si74–O105": 4.07, "O77–H106": 3.28, "O103–H106": 1.0, "Si74–O77": 1.61}, "stiff_vibrations_per_cm": [1388, 1439, 1751, 3033, 3196], "bonded_neighbours_Å": {"Si74": "F101 1.57, F100 1.57, O78 1.60, O77 1.61", "O77": "Si74 1.61, Si69 1.62", "O103": "H106 1.00, C104 1.32", "O105": "C104 1.21", "H106": "O103 1.00"}, "bader_charges_e": {"Si74": 3.27, "O77": -1.62, "O103": -1.23, "O105": -1.21, "H106": 0.68, "sum over the atoms from the gas": 0.0}, "gap_eV": {"r²SCAN+rVV10": 5.6, "HSE06-D3(BJ)": 6.73}, "dipole_e_Å": -0.52}, {"state": "the saddle", "is": "a saddle", "energy_eV": 0.16, "lengths_Å": {"Si74–O105": 1.67, "O77–H106": 1.0, "O103–H106": 1.62, "Si74–O77": 2.24}, "angles_deg": {"O77–Si74–O105": 84, "O103–H106–O77": 151, "Si74–O77–H106": 104}, "stiff_vibrations_per_cm": [1412, 1728, 3088, 3115], "bonded_neighbours_Å": {"Si74": "F100 1.57, F101 1.61, O78 1.61, O105 1.67, O77 2.24", "O77": "H106 1.00, Si69 1.63, Si74 2.24", "O103": "C104 1.21", "O105": "C104 1.33, Si74 1.67", "H106": "O77 1.00"}, "bader_charges_e": {"Si74": 3.27, "O77": -1.51, "O103": -1.19, "O105": -1.4, "H106": 0.7, "sum over the atoms from the gas": -0.09}, "gap_eV": {"r²SCAN+rVV10": 6.04, "HSE06-D3(BJ)": 7.47}, "dipole_e_Å": -0.35}, {"state": "the path's end", "is": "a minimum", "energy_eV": 0.08, "lengths_Å": {"Si74–O105": 1.64, "O77–H106": 0.98, "O103–H106": 1.76, "Si74–O77": 2.97}, "stiff_vibrations_per_cm": [1409, 1769, 3095, 3502], "bonded_neighbours_Å": {"Si74": "F100 1.57, F101 1.58, O78 1.59, O105 1.64", "O77": "H106 0.98, Si69 1.61", "O103": "C104 1.20", "O105": "C104 1.35, Si74 1.64", "H106": "O77 0.98"}, "bader_charges_e": {"Si74": 3.27, "O77": -1.49, "O103": -1.19, "O105": -1.41, "H106": 0.68, "sum over the atoms from the gas": -0.12}, "gap_eV": {"r²SCAN+rVV10": 5.82, "HSE06-D3(BJ)": 7.25}, "dipole_e_Å": -0.18}]}, "structures": {"about": "Positions in Å of the reacting groups and the atoms that hold them, with the vacuum along +z. The minima and saddles are r²SCAN+rVV10's. The slab is periodic in its plane, so two bonded atoms may be printed a cell apart.", "the path's start": "Si69 6.30 -0.98 14.38; Si74 8.01 0.64 16.13; O77 6.84 0.39 15.04; O78 9.44 0.23 15.58; F100 7.71 -0.19 17.43; F101 8.00 2.16 16.54; O103 4.47 3.08 14.55; C104 4.63 3.54 15.78; O105 5.65 3.96 16.27; H106 5.33 3.13 14.05; H107 3.68 3.49 16.34", "the saddle": "Si69 6.30 -0.95 14.40; Si74 8.36 0.66 16.63; O77 6.74 0.46 15.09; O78 9.20 0.15 15.35; F100 7.45 -0.38 17.39; F101 9.56 0.83 17.68; O103 5.61 2.39 16.27; C104 6.64 2.85 16.71; O105 7.82 2.23 16.72; H106 6.05 1.11 15.38; H107 6.71 3.85 17.13", "the path's end": "Si69 6.31 -0.91 14.39; Si74 8.91 0.69 17.00; O77 6.80 0.52 14.93; O78 9.56 0.21 15.63; F100 7.79 -0.28 17.50; F101 10.03 0.69 18.10; O103 6.12 2.27 16.83; C104 7.16 2.80 17.10; O105 8.38 2.24 16.99; H106 6.28 1.04 15.57; H107 7.24 3.83 17.46"}, "run_times": ["search for the lowest product with the learned potential PET-MAD and D3(BJ), 2 runs (102 to 107 atoms): 484 to 700 s each on 16 vCPUs (AMD EPYC, Intel Xeon).", "relaxations with the learned potential PET-MAD and D3(BJ) (102 atoms): 377 s on 8 vCPUs (AMD EPYC).", "search for the step's paths with the learned potential PET-MAD and D3(BJ) (107 atoms): 4,308 s on 16 vCPUs (AMD EPYC).", "starts for a second search with the learned potential PET-MAD and D3(BJ) (107 atoms): 434 s on 8 vCPUs (AMD EPYC).", "searches for saddles and their ends with a learned potential, and not DFT (107 atoms): 30 s on one shared H100.", "single points on a second search's paths with the learned potential PET-MAD and D3(BJ) (107 atoms): 102 s on 4 vCPUs (AMD EPYC).", "first guesses at the step's saddles with the learned potential PET-MAD and D3(BJ) (107 atoms): 370 s on 16 vCPUs (AMD EPYC).", "relaxations with a learned potential, and not DFT (107 atoms): 41 s on one shared H100.", "checks of the proposed structures with the learned potential PET-MAD and D3(BJ) (107 atoms): 45 s on 8 vCPUs (Intel Xeon).", "single points of a molecule or a capped cluster in HSE06-D3(BJ), ωB97M-V, r²SCAN+rVV10, in a triple-zeta basis, in PySCF, 5 runs (5 to 15 atoms): 19 to 127 s each on 8 vCPUs (AMD EPYC, Intel Xeon).", "CCSD(T) of a molecule or a capped cluster in a triple-zeta basis, with MP2 in a quadruple-zeta one, in PySCF, 2 runs (5 to 10 atoms): 14 to 88 s each on 8 vCPUs (AMD EPYC, Intel Xeon).", "CCSD(T) of a molecule or a capped cluster in a triple-zeta basis, with MP2 in a quadruple-zeta one, in PySCF, 3 runs (15 atoms): 498 to 868 s each on 16 vCPUs (AMD EPYC, Intel Xeon)."]}